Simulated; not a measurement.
{"formula": "Sr2YAlS5", "space_group": "Cmc2_1", "property": "infrared spectrum", "method": {"name": "r²SCAN, from the harmonic vibrations at Γ and the Born charges", "program": "dft", "known_error": "In our tests of r²SCAN on 200 measured infrared and Raman lines of 41 crystals, half of the frequencies were within 1.6% and nine in ten within 7%, soft ones worst, but no intensity was compared with a measurement."}, "notes": ["By symmetry, the optical modes are 9A2, seen in Raman spectra alone; and 17A1 + 8B1 + 17B2, seen in both Raman and infrared spectra.", "Only a few kinds of bond are examined in naming a mode's motion, so it may also stretch others.", "The lines are at their harmonic, transverse frequencies. Stability away from Γ wasn't calculated. Intensities are areas, averaged over directions and for a mole of the formula as it's written. A relative one has the largest as 100, and is null where symmetry forbids the line. Brackets give the direction of the field that is absorbed. Only the main shares of the kinetic energy are given.", "The remaining notes are on the crystal's structure and ground state.", "The gap in r²SCAN is typically 20 to 30% too narrow, by our tests."], "caution": "Some of these results are doubtful; see the notes after them.", "structure": {"cell": {"a": 3.943, "b": 17.657, "c": 12.423}, "sites": [["Sr", "4a", 0, 0.1146, 0], ["Sr", "4a", 0, 0.1262, 0.3548], ["Y", "4a", 0, 0.2066, 0.6523], ["Al", "4a", 0, 0.4437, 0.253], ["S", "4a", 0, 0.0427, 0.6549], ["S", "4a", 0, 0.2935, 0.0056], ["S", "4a", 0, 0.3196, 0.3066], ["S", "4a", 0, 0.3547, 0.6745], ["S", "4a", 0, 0.4975, 0.9086]], "relaxed_in": "r²SCAN", "starting_structure": "a calculated one from the Alexandria database"}, "values": {"infrared_active_lines": 42, "strongest_line_cm-1": 210, "its_intensity_km_per_mol": 469, "total_intensity_km_per_mol": 3810, "highest_polar_longitudinal_frequency_cm-1": 519, "lines": [{"frequency_cm-1": 54, "symmetry": "A1 (∥ c)", "relative_intensity": 4, "raman_active": true, "kinetic_energy": "S 39%, Sr 32%, Y 23%"}, {"frequency_cm-1": 62, "symmetry": "B2 (∥ b)", "relative_intensity": 0, "raman_active": true, "kinetic_energy": "Sr 67%, Y 19%"}, {"frequency_cm-1": 64, "symmetry": "A1 (∥ c)", "relative_intensity": 0, "raman_active": true, "kinetic_energy": "Sr 63%, S 22%"}, {"frequency_cm-1": 71, "symmetry": "A2", "relative_intensity": null, "raman_active": true, "kinetic_energy": "Y 50%, S 30%, Sr 17%"}, {"frequency_cm-1": 82, "symmetry": "A2", "relative_intensity": null, "raman_active": true, "kinetic_energy": "Sr 69%, S 20%"}, {"frequency_cm-1": 82, "symmetry": "B2 (∥ b)", "relative_intensity": 14, "raman_active": true, "kinetic_energy": "Sr 43%, S 32%, Y 20%"}, {"frequency_cm-1": 84, "symmetry": "A2", "relative_intensity": null, "raman_active": true, "kinetic_energy": "Sr 81%, S 15%"}, {"frequency_cm-1": 89, "symmetry": "B1 (∥ a)", "relative_intensity": 1, "raman_active": true, "kinetic_energy": "Sr 41%, Y 37%, S 21%"}, {"frequency_cm-1": 91, "symmetry": "A1 (∥ c)", "relative_intensity": 0, "raman_active": true, "kinetic_energy": "Sr 69%"}, {"frequency_cm-1": 101, "symmetry": "A1 (∥ c)", "relative_intensity": 17, "raman_active": true, "kinetic_energy": "S 46%, Sr 33%"}, {"frequency_cm-1": 104, "symmetry": "B1 (∥ a)", "relative_intensity": 0, "raman_active": true, "kinetic_energy": "Sr 95%"}, {"frequency_cm-1": 104, "symmetry": "B2 (∥ b)", "relative_intensity": 6, "raman_active": true, "kinetic_energy": "Sr 48%, S 31%"}, {"frequency_cm-1": 111, "symmetry": "B2 (∥ b)", "relative_intensity": 0, "raman_active": true, "kinetic_energy": "Sr 67%, S 21%"}, {"frequency_cm-1": 116, "symmetry": "B2 (∥ b)", "relative_intensity": 7, "raman_active": true, "kinetic_energy": "S 38%, Sr 38%"}, {"frequency_cm-1": 123, "symmetry": "A1 (∥ c)", "relative_intensity": 8, "raman_active": true, "kinetic_energy": "Sr 59%, S 27%"}, {"frequency_cm-1": 131, "symmetry": "B1 (∥ a)", "relative_intensity": 12, "raman_active": true, "kinetic_energy": "S 49%, Al 31%"}, {"frequency_cm-1": 132, "symmetry": "A1 (∥ c)", "relative_intensity": 0, "raman_active": true, "kinetic_energy": "S 48%, Sr 30%"}, {"frequency_cm-1": 139, "symmetry": "A2", "relative_intensity": null, "raman_active": true, "kinetic_energy": "S 40%, Al 31%, Y 18%"}, {"frequency_cm-1": 142, "symmetry": "B2 (∥ b)", "relative_intensity": 3, "raman_active": true, "kinetic_energy": "Sr 41%, S 27%, Al 17%"}, {"frequency_cm-1": 156, "symmetry": "A1 (∥ c)", "relative_intensity": 2, "raman_active": true, "kinetic_energy": "S 45%, Sr 40%"}, {"frequency_cm-1": 165, "symmetry": "B2 (∥ b)", "relative_intensity": 3, "raman_active": true, "kinetic_energy": "S 64%, Sr 18%"}, {"frequency_cm-1": 175, "symmetry": "B2 (∥ b)", "relative_intensity": 14, "raman_active": true, "kinetic_energy": "S 68%, Y 21%"}, {"frequency_cm-1": 180, "symmetry": "B1 (∥ a)", "relative_intensity": 9, "raman_active": true, "kinetic_energy": "S 90%"}, {"frequency_cm-1": 182, "symmetry": "A2", "relative_intensity": null, "raman_active": true, "kinetic_energy": "S 89%"}, {"frequency_cm-1": 184, "symmetry": "A1 (∥ c)", "relative_intensity": 4, "raman_active": true, "kinetic_energy": "S 58%, Y 22%"}, {"frequency_cm-1": 193, "symmetry": "A2", "relative_intensity": null, "raman_active": true, "kinetic_energy": "S 88%"}, {"frequency_cm-1": 195, "symmetry": "B1 (∥ a)", "relative_intensity": 25, "raman_active": true, "kinetic_energy": "S 84%"}, {"frequency_cm-1": 202, "symmetry": "A1 (∥ c)", "relative_intensity": 7, "raman_active": true, "kinetic_energy": "S 75%"}, {"frequency_cm-1": 205, "symmetry": "B2 (∥ b)", "relative_intensity": 16, "raman_active": true, "kinetic_energy": "S 78%"}, {"frequency_cm-1": 209, "symmetry": "A2", "relative_intensity": null, "raman_active": true, "kinetic_energy": "S 86%"}, {"frequency_cm-1": 210, "symmetry": "B1 (∥ a)", "relative_intensity": 100, "raman_active": true, "kinetic_energy": "S 84%"}, {"frequency_cm-1": 221, "symmetry": "A1 (∥ c)", "relative_intensity": 53, "raman_active": true, "kinetic_energy": "S 85%"}, {"frequency_cm-1": 226, "symmetry": "B2 (∥ b)", "relative_intensity": 28, "raman_active": true, "kinetic_energy": "S 87%"}, {"frequency_cm-1": 229, "symmetry": "A1 (∥ c)", "relative_intensity": 32, "raman_active": true, "kinetic_energy": "S 72%, Y 22%"}, {"frequency_cm-1": 230, "symmetry": "B2 (∥ b)", "relative_intensity": 66, "raman_active": true, "kinetic_energy": "S 83%"}, {"frequency_cm-1": 236, "symmetry": "A2", "relative_intensity": null, "raman_active": true, "kinetic_energy": "S 85%"}, {"frequency_cm-1": 236, "symmetry": "B1 (∥ a)", "relative_intensity": 75, "raman_active": true, "kinetic_energy": "S 88%"}, {"frequency_cm-1": 265, "symmetry": "A1 (∥ c)", "relative_intensity": 4, "raman_active": true, "kinetic_energy": "S 92%"}, {"frequency_cm-1": 270, "symmetry": "B2 (∥ b)", "relative_intensity": 19, "raman_active": true, "kinetic_energy": "S 79%, Y 16%"}, {"frequency_cm-1": 270, "symmetry": "A1 (∥ c)", "relative_intensity": 26, "raman_active": true, "kinetic_energy": "S 80%, Y 20%"}, {"frequency_cm-1": 294, "symmetry": "B2 (∥ b)", "relative_intensity": 18, "raman_active": true, "kinetic_energy": "S 92%"}, {"frequency_cm-1": 298, "symmetry": "A1 (∥ c)", "relative_intensity": 0, "raman_active": true, "kinetic_energy": "S 94%"}, {"frequency_cm-1": 302, "symmetry": "B2 (∥ b)", "relative_intensity": 0, "raman_active": true, "kinetic_energy": "S 79%"}, {"frequency_cm-1": 315, "symmetry": "B2 (∥ b)", "relative_intensity": 0, "raman_active": true, "kinetic_energy": "S 93%"}, {"frequency_cm-1": 316, "symmetry": "A1 (∥ c)", "relative_intensity": 8, "raman_active": true, "kinetic_energy": "S 92%"}, {"frequency_cm-1": 356, "symmetry": "A2", "relative_intensity": null, "raman_active": true, "kinetic_energy": "Al 53%, S 47%", "motion": "stretches Al–S"}, {"frequency_cm-1": 357, "symmetry": "B1 (∥ a)", "relative_intensity": 99, "raman_active": true, "kinetic_energy": "Al 53%, S 47%", "motion": "stretches Al–S"}, {"frequency_cm-1": 403, "symmetry": "B2 (∥ b)", "relative_intensity": 58, "raman_active": true, "kinetic_energy": "Al 56%, S 41%", "motion": "stretches Al–S"}, {"frequency_cm-1": 405, "symmetry": "A1 (∥ c)", "relative_intensity": 8, "raman_active": true, "kinetic_energy": "Al 58%, S 41%", "motion": "stretches Al–S"}, {"frequency_cm-1": 496, "symmetry": "A1 (∥ c)", "relative_intensity": 53, "raman_active": true, "kinetic_energy": "Al 64%, S 35%", "motion": "stretches Al–S"}, {"frequency_cm-1": 515, "symmetry": "B2 (∥ b)", "relative_intensity": 10, "raman_active": true, "kinetic_energy": "Al 63%, S 37%", "motion": "stretches Al–S"}]}, "ground_state": {"method": "r²SCAN", "program": "dft", "energy_above_hull_meV_per_atom": 20, "magnetic_order": "none"}, "notes_on_the_results": {"notes": ["The second strongest line, at 357 cm⁻¹, is 99% as strong as the strongest, so a small error could make them change places.", "The Born charges, as means over directions and each element's atoms, are 2.56 for Sr, 3.45 for Y, 2.46 for Al and −2.21 for S. A line's dipole needn't follow from the mean Born charges, since their principal values run from 2.70 to 4.11 for Y, from 1.94 to 2.86 for Al and from −3.04 to −1.41 for S."]}, "run_times": {"this_property": ["r²SCAN DFPT Γ-point phonons, permittivity and Born charges with their ground state (18 atoms, 40 k-points, further k-points of its own for the field's response): 80 s on 16 vCPUs (AMD EPYC)."]}}